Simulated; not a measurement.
{"formula": "TaNi9Ge2", "space_group": "P4/mmm", "property": "plasma frequency and Fermi velocity", "method": {"name": "r²SCAN", "program": "The DFT code and BoltzTraP2 26.3.1", "known_error": "In our tests on 28 metals, its plasma frequencies missed the measured ones by 13% in the median and were mostly too high, most of all in the magnets Fe and FeSn, at 1.7 and 2.6 times the measured."}, "notes": ["BoltzTraP2 interpolated the bands from 164 irreducible k-points. The sums over the Fermi surface are at 300 K, without spin–orbit coupling. The plasma frequency is Drude's, unscreened. All electrons are taken to have one mean free path λ, which isn't calculated. Correlations that make electrons heavier are left out."], "structure": {"cell": {"a": 3.578, "c": 10.652}, "sites": [["Ta", "1a", 0, 0, 0], ["Ni", "1c", 0.5, 0.5, 0], ["Ni", "2e", 0, 0.5, 0.5], ["Ni", "2h", 0.5, 0.5, 0.3355], ["Ni", "4i", 0, 0.5, 0.1704], ["Ge", "2g", 0, 0, 0.3388]], "relaxed_in": "r²SCAN", "starting_structure": "a calculated one from the Alexandria database"}, "values": {"plasma_frequency_eV": 2.21, "rms_fermi_velocity_1e5_m_per_s": 2.54, "resistivity_times_mean_free_path_1e-16_ohm_m2": 27.3, "lowest_plasma_frequency_eV": 1.22, "highest_plasma_frequency_eV": 2.56, "resistivity_times_mean_free_path_along_best_axis_1e-16_ohm_m2": 20.9, "resistivity_times_mean_free_path_along_worst_axis_1e-16_ohm_m2": 70.5}, "ground_state": {"method": "r²SCAN", "program": "dft", "energy_above_hull_meV_per_atom": 2, "magnetic_order": "none"}, "notes_on_the_results": {"notes": ["The plasma frequency is 2.56 eV in the ab plane and 1.22 along c, with a root mean square of 2.21. On their own k-mesh, these sums have 0.33 states per eV and atom at the Fermi level.", "The resistivity times λ is 20.9 × 10⁻¹⁶ Ω m² in the ab plane and 70.5 along c, with a harmonic mean of 27.3."]}, "run_times": {"this_property": ["r²SCAN single point with band energies (12 atoms, 324 k-points, bands at 60 k-points): 18 s on 4 vCPUs (AMD EPYC).", "r²SCAN single point with band energies, 2 runs (12 atoms, 324 k-points): 11 s (bands at 164 k-points) and 19 s (bands at 320 k-points) on 16 vCPUs (AMD EPYC).", "BoltzTraP2, band interpolation and Boltzmann transport, 2 runs (12 atoms, 8 bands): 3 s (60 irreducible k-points) and 4 s (164 irreducible k-points) on 4 vCPUs (AMD EPYC).", "Together these used 9.7 vCPU-minutes."]}}